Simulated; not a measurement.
{"formula": "ScGeTaO6", "space_group": "P4_2nm", "property": "relaxed structure and formation energy", "method": {"name": "r²SCAN", "program": "dft", "known_error": "On oxides and halides in our tests, it missed measured formation enthalpies by 0.07 eV per atom and volumes by 1% on average. Its competing phases and elements may have used any of our builds. Put on one zero, their energies agreed within 0.13 meV per atom in nine of ten, but about one magnetic run in fifty ended in another state."}, "notes": ["A learned potential took the relaxation's first steps, and DFT finished it. No distortion of lower symmetry was looked for, except any that an order of spins or orbitals brings, so the crystal may be unstable against one.", "The values with spin–orbit coupling rest on a further run, with no atom moved. All the others leave it out.", "The hull is built from a list of measured and predicted phases of these elements, in the same method. Most of those were relaxed by a learned potential and then loosely by DFT, which in a few left the potential's cell as it was.", "In our tests the cohesive energies of 22 transition metals missed by 0.4 eV per atom on average, and a compound carries its elements' errors in proportion.", "A label such as O1 counts that element's sites, in the structure's order.", "Our list of phases has no other structure of this formula, so none was compared.", "The gap in r²SCAN is typically 20 to 30% too narrow, by our tests."], "structure": {"cell": {"a": 4.649, "c": 9.135}, "sites": [["Sc", "2a", 0, 0, 0], ["Ge", "2a", 0, 0, 0.3303], ["Ta", "2a", 0, 0, 0.6673], ["O", "4c", 0.1836, 0.1836, 0.4898], ["O", "4c", 0.1962, 0.1962, 0.178], ["O", "4c", 0.208, 0.208, 0.8192]], "relaxed_in": "r²SCAN", "before_relaxation": {"source": "a calculated one from the Alexandria database", "space_group": "P4_2nm", "cell": {"a": 4.705, "c": 9.225}, "sites": [["Sc", "2a", 0, 0, 0], ["Ge", "2a", 0, 0, 0.3301], ["Ta", "2a", 0, 0, 0.6674], ["O", "4c", 0.1837, 0.1837, 0.4901], ["O", "4c", 0.1961, 0.1961, 0.1767], ["O", "4c", 0.2066, 0.2066, 0.8186]]}}, "values": {"formation_energy_eV_per_atom": -2.87, "energy_above_hull_meV_per_atom": 57, "cohesive_energy_eV_per_atom": 6.53, "band_gap_eV": 2.91, "gap_is_direct": true, "least_direct_gap_eV": 2.91, "density_g_per_cm3": 6.64, "volume_Å3_per_atom": 10.97, "magnetic_order": "none", "formation_energy_with_spin_orbit_eV_per_atom": -2.868, "band_gap_with_spin_orbit_eV": 2.91, "least_direct_gap_with_spin_orbit_eV": 2.91, "dimensions_of_bonding": 3, "is_polar": true, "nearest_neighbours_Å": {"Ge–O": 1.89, "Ta–O": 1.95, "Sc–O": 2.08}, "neighbours": {"Sc": "6 O (4 at 2.08 and 2 at 2.14 Å) [ScO₆ octahedron, angles 77 to 102°]", "Ge": "6 O (2 at 1.89, 2 at 1.90 and 2 at 1.92 Å) [GeO₆ octahedron, angles 79 to 98°]", "Ta": "6 O (2 at 1.95, 2 at 2.00 and 2 at 2.02 Å) [TaO₆ octahedron, angles 73 to 99°]", "O1": "1 Ge at 1.89 Å, 1 Ta at 2.02 Å and 1 Sc at 2.08 Å", "O2": "1 Ge at 1.90 Å, 1 Ta at 2.00 Å and 1 Sc at 2.08 Å", "O3": "1 Ge at 1.92 Å, 1 Ta at 1.95 Å and 1 Sc at 2.14 Å"}, "shortest_distances_of_other_pairs_Å": {"Sc–Ge": 3.02, "Sc–Ta": 3.04, "Ge–Ta": 3.08}, "lowest_mixture_of_other_formulas": [{"formula": "ScTaO4", "space_group": "P2/c", "share_of_atoms": 0.667, "formation_energy_eV_per_atom": -3.481, "structure_is_from": "the Materials Project"}, {"formula": "GeO2", "space_group": "P4_2/mnm", "share_of_atoms": 0.333, "formation_energy_eV_per_atom": -1.818, "structure_is_from": "the Materials Project"}], "energy_above_that_mixture_meV_per_atom": 57}, "notes_on_the_results": {"notes": ["Through its 6 O, Sc shares edges with 1 Ge and 1 Ta, and corners with 4 Ge and 4 Ta. Through its 6 O, Ge shares edges with 1 Sc and 1 Ta, and corners with 4 Sc and 4 Ta. Through its 6 O, Ta shares edges with 1 Sc and 1 Ge, and corners with 4 Sc and 4 Ge.", "The formation energy is relative to hcp Sc (ferromagnetic in r²SCAN, unlike the real metal; the moments lower that metal by about 40 meV per Sc atom), diamond Ge, bcc Ta and O₂ molecules.", "No moments survive from a start with parallel spins.", "The band gap is direct, at Γ."]}, "run_times": {"relaxation_and_ground_state": ["The learned potential PET-MAD, first guess at the structure, which DFT may not use (18 atoms): 16 s on 4 vCPUs (AMD EPYC).", "r²SCAN single point, 3 runs (18 atoms): from 8 s (36 k-points) to 17 s (75 k-points, spin-polarised) on 4 vCPUs (AMD EPYC), summing to 37 s.", "r²SCAN relaxation (18 atoms, 75 k-points, 6 steps): 11 s on 4 vCPUs (AMD EPYC).", "r²SCAN single point with band energies (18 atoms, 75 k-points, bands at 58 k-points): 12 s on 16 vCPUs (AMD EPYC).", "r²SCAN single point with band energies (18 atoms, 75 k-points, bands at 3 k-points): 7 s on 4 vCPUs (AMD EPYC).", "r²SCAN+SOC single point with band energies (18 atoms, 36 k-points, bands at 11 k-points): 17 s on 16 vCPUs (AMD EPYC).", "Together these used 12 vCPU-minutes."]}}